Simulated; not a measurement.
{"formula": "LaMgSnBi", "space_group": "Pmmm", "property": "orbital make-up of the electronic states", "method": {"name": "r²SCAN+rVV10, with Löwdin's projections of the states", "program": "our DFT code", "known_error": "In our tests on 61 crystals, our DFT code and VASP agreed within 0.05 eV on a centre and 1 point on a share nine times in ten, but another choice of orbitals often changes a share by 10 to 60% of itself, and typically moves a centre by 0.1 eV, or by 0.3 for an early metal's d and 0.7 for a metal's p."}, "notes": ["Our DFT code projects the states on free atoms' orbitals, made orthogonal by Löwdin's method, and our own script averages over energy, so counts and shares are approximate.", "A shell's centre is the mean energy of the middle 80% of its filled states, over all its element's atoms, and its marks are the means around their 10% and 90% points. Its count includes its share of the bonds, so a formally empty shell has one too.", "Energies are from the Fermi level, and states are counted down to −12 eV, or −17 for La 5d, Sn 5s, Sn 5p, Bi 6s and Bi 6p. A shell may have gaps between its marks, so its centre is a mean and needn't be a level. Weight in a distant band can pull a mark far out, and the centre too.", "Densities of states are of both spins, and are converged to about 5%, except beside narrow peaks and in dips. Those at the Fermi level are averaged over about 0.1 eV, so beside a steep edge they take in its tail.", "The rest of the states lies in shells that aren't named, such as most elements' outer s, or in no orbital, as between the atoms. Most metals' empty p shells aren't projected on, so their neighbours' counts and shares take in part of that weight.", "The d shell of La is wide enough to take in part of the neighbours' states, so its weight in the filled states and at the Fermi level can be too high.", "The f shell of La is empty in the free atom, so its count is mixed in from other states, and its weight in the filled states and at the Fermi level depends much on the projection.", "These states are calculated without spin–orbit coupling, which would split Bi 6p and Sn 5p."], "values": {"filled_shells": {"La 5d": {"electrons_per_atom": 2.5, "centre_eV": -2.44, "lower_mark_eV": null, "upper_mark_eV": -0.4}, "La 4f": {"electrons_per_atom": 0.2, "centre_eV": -1.17, "lower_mark_eV": -3.9, "upper_mark_eV": -0.1}, "Sn 5s": {"electrons_per_atom": 1.6, "centre_eV": -7.17, "lower_mark_eV": -7.9, "upper_mark_eV": -3.3}, "Sn 5p": {"electrons_per_atom": 2.8, "centre_eV": -2.28, "lower_mark_eV": -4.6, "upper_mark_eV": -0.5}, "Bi 6s": {"electrons_per_atom": 1.7, "centre_eV": -11.17, "lower_mark_eV": -11.6, "upper_mark_eV": -7.5}, "Bi 6p": {"electrons_per_atom": 3.5, "centre_eV": -2.81, "lower_mark_eV": -5.1, "upper_mark_eV": -1.0}}, "states_at_the_fermi_level_per_eV_per_atom": 0.53, "mean_states_per_eV_per_atom_in_ranges_from_the_fermi_level": {"−1.5 to 0 eV": 0.46, "−0.3 to 0 eV": 0.51, "0 to 0.3 eV": 0.54, "0 to 1.5 eV": 0.59}, "shares_at_the_fermi_level_percent": {"La 5d": 31, "Sn 5p": 27, "Bi 6p": 17, "La 4f": 8, "Sn 5s": 2, "Bi 6s": 2, "the rest": 14}, "states_at_the_fermi_level_per_eV_per_atom_of_its_element": {"La 5d": 0.66, "La 4f": 0.17, "Sn 5s": 0.045, "Sn 5p": 0.57, "Bi 6s": 0.038, "Bi 6p": 0.37}}, "structure": {"cell": {"a": 4.483, "b": 5.004, "c": 4.977}, "sites": [["La", "1a", 0, 0, 0], ["Mg", "1g", 0, 0.5, 0.5], ["Sn", "1d", 0.5, 0, 0.5], ["Bi", "1f", 0.5, 0.5, 0]], "relaxed_in": "r²SCAN+rVV10", "starting_structure": "a calculated one from the Alexandria database"}, "ground_state": {"method": "r²SCAN+rVV10", "program": "our DFT code", "energy_above_hull_meV_per_atom": 142, "magnetic_order": "none"}, "notes_on_the_results": {"notes": ["Part of La 5d lies far down, among the s bands, which pull its lower mark down to −7.2 eV, so that isn't given as a value.", "Within 1.5 eV of the Fermi level the density of states, per eV and atom and averaged over about 0.1 eV, is highest (0.70) at +1.25 eV. Within 1.5 eV of the Fermi level it is lowest (0.39) at −1.35 eV."]}, "run_times": {"this_property": ["Our DFT code, r²SCAN+rVV10 single point with density of states (4 atoms, 392 k-points, 2,535-point k-mesh for the density of states): 18 s on 16 vCPUs (AMD EPYC)."]}}